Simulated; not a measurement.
{"formula": "CaLaAl", "space_group": "P6_3/mmc", "property": "electric field gradients and quadrupole couplings", "method": {"name": "r²SCAN", "program": "dft", "known_error": "In our tests on 74 crystals, 83 quadrupole couplings of various elements lay typically 10% from the measured ones, and within 25% four times in five, though small ones can be far off."}, "notes": ["The gradients are for atoms at rest. Vzz is the tensor's principal value of largest size. A coupling is the size of eQVzz/h, for the isotope's tabulated quadrupole moment Q (Stone, IAEA, INDC(NDS)-0833, 2021)."], "caution": "Some of these results are doubtful; see the notes after them.", "values": {"sites": {"Ca": {"Vzz_1e21_V_per_m2": 0.23, "asymmetry": 0.0, "isotope": "43Ca", "quadrupole_coupling_size_MHz": 0.232, "highest_NQR_line_MHz": 0.05}, "La": {"Vzz_1e21_V_per_m2": -7.88, "asymmetry": 0.0, "isotope": "139La", "quadrupole_coupling_size_MHz": 39.3, "highest_NQR_line_MHz": 8.41}, "Al": {"Vzz_1e21_V_per_m2": -0.08, "asymmetry": 0.0, "Vzz_axis": "along c (towards a neighbouring La)", "isotope": "27Al", "quadrupole_coupling_size_MHz": 0.269, "highest_NQR_line_MHz": 0.081}}}, "structure": {"cell": {"a": 5.475, "c": 6.985}, "sites": [["Ca", "2a", 0, 0, 0], ["La", "2c", "1/3", "2/3", 0.25], ["Al", "2d", "1/3", "2/3", 0.75]], "relaxed_in": "r²SCAN", "starting_structure": "a calculated one from the Open Quantum Materials Database"}, "ground_state": {"method": "r²SCAN", "program": "dft", "energy_above_hull_meV_per_atom": 0, "magnetic_order": "none"}, "notes_on_the_results": {"notes": ["By Löwdin's projections, Al's p orbital along the axis of Vzz holds 0.87 electrons, and the two across it 0.85 each on average. These counts move charge from anions to cations, so they compare only between sites with like neighbours, and to about 0.03 electron. In our tests an imbalance of under 0.2 electron followed the gradient poorly.", "At Ca and La, a coarser mesh of k-points may change the gradient by up to a quarter, or by 0.04 × 10²¹ V/m² where it is small.", "The remaining notes are on the crystal's structure and ground state.", "The ground state's bands, in r²SCAN, touch or overlap only slightly, and that functional can close a real gap."]}, "run_times": {"this_property": ["r²SCAN single point with electric field gradients (6 atoms, 2,700 k-points): 7 s on 16 vCPUs (AMD EPYC).", "r²SCAN single point with electric field gradients (6 atoms, 1,296 k-points): 11 s on 4 vCPUs (AMD EPYC).", "r²SCAN single point (6 atoms, 567 k-points): 9 s on 4 vCPUs (AMD EPYC).", "Together these used 3.2 vCPU-minutes."]}}